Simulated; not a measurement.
{"formula": "EuMoO4F", "space_group": "P2_1/c", "property": "vacancy", "of": {"defect": "Eu vacancy", "charge": 0}, "method": {"name": "r²SCAN supercell, relaxed in a fixed cell", "program": "dft", "known_error": "In 25 pure metals the vacancy's energy was 0.3 eV from the measured one on average and up to 1.1 eV off, and five vacancies other than O's in compounds with a gap were 0.2 to 1.1 eV too low; no alloy or metallic compound was checked, and of magnetic compounds only two oxides, whose O vacancies were 0.3 and 0.9 eV too high."}, "notes": ["Only the neutral defect was calculated, though in a crystal with a gap a charged one may cost less.", "The remaining notes are on the crystal's structure and ground state.", "r²SCAN puts Eu's filled 4f levels too high, which narrows the gap of a compound of divalent Eu or closes it, and its volume can be 5% too small. It also binds trivalent Eu too weakly, by about 0.6 eV for each Eu atom beyond its usual error, in our test against measurement.", "Beside the open 4f shell of trivalent Ce, Eu or Yb, the gap in r²SCAN usually opens at the 4f levels, and was 4 to 8 times too narrow in our tests on five oxides.", "r²SCAN can choose the wrong magnetic order, or give one to a crystal that really has none."], "caution": "The crystal's structure or ground state is in some doubt; see the notes after the results.", "values": {"formation_energy_with_its_atom_put_in_its_element_eV": null, "element_as": null, "change_of_net_moment_muB": null}, "structure": {"cell": {"a": 5.287, "b": 12.452, "c": 6.737, "beta": 112.89}, "sites": [["Eu", "4e", 0.1373, 0.0541, 0.2982], ["Mo", "4e", 0.424, 0.1423, 0.8699], ["O", "4e", 0.2039, 0.0636, 0.9638], ["O", "4e", 0.2673, 0.6558, 0.411], ["O", "4e", 0.3047, 0.2275, 0.2896], ["O", "4e", 0.4969, 0.071, 0.6648], ["F", "4e", 0.0387, 0.5985, 0.9554]], "relaxed_in": "r²SCAN", "starting_structure": "a calculated one from the Materials Project"}, "ground_state": {"method": "r²SCAN", "program": "dft", "energy_above_hull_meV_per_atom": 0, "magnetic_order": "ferromagnetic", "kind_of_order_is_decided_in_this_method": false}, "notes_on_the_results": {"notes": ["Its energy isn't settled. Of the 45 atoms over 5.0 Å away, it moves 1 by more than the 0.5 Å that is allowed. The largest such move is O's 2.34 Å, so the supercell may be too small for it, or the crystal unstable. With the atom put back, the supercell doesn't return to the crystal's state, but stays 2.45 eV above it. In a supercell of 84 atoms that repeats every 10.1 Å, the calculation gave 13.03 eV for the vacancy, against distorted bcc Eu (space group Cmme, antiferromagnetic in r²SCAN). That is after 0.28 eV was taken off, by an estimate, for electrons or holes that crowd the bands. Relaxed again without the vacancy, the supercell stays 2.45 eV above the undistorted crystal, so the vacancy is set against the undistorted one, with only 0.05 eV taken off for that. The cell's net moment changed by −3.00 μB. A lone vacancy's energy in this crystal may be very different, so nothing here counts as a value. A learned potential (PET-OMat) gave DFT its first guess. Eight further starting structures for DFT had a new bond between two of the vacancy's anions, or one anion moved into the empty site. Those gave no clearly lower form.", "The remaining notes are on the crystal's structure and ground state.", "Its Eu has a moment of about 6 μB, which marks it as trivalent, or nearly so. The real trivalent ion has no moment in its ground state, since its orbital moment, which is left out here, cancels its spin. r²SCAN also puts its one empty majority-spin 4f level at or just above the Fermi level, which closes any real gap or makes it far too narrow.", "The magnetic order is undecided, since the lowest states are too close to rank with confidence.", "The gap depends on the order: in r²SCAN and on the same k-points, another state, with opposed spins and no net moment, has a gap that is 0.09 eV wider."]}, "run_times": {"this_property": ["The learned potential PET-OMat, relaxations of a supercell with a vacancy (83 atoms, 1 defect position): 3.0 min on 16 vCPUs (AMD EPYC).", "r²SCAN relaxation in a fixed cell, 11 runs (8 k-points, spin-polarised): from 4.9 min (83 atoms, 14 steps) to 9.8 min (83 atoms, 26 steps) on 16 vCPUs (AMD EPYC), summing to 66 min.", "r²SCAN single point, 6 runs (spin-polarised): from 18 s (28 atoms, 24 k-points) to 5.4 min (84 atoms, 36 k-points) on 16 vCPUs (AMD EPYC), summing to 14 min.", "Together these used 22 vCPU-hours.", "Its runs, timed or not, include those on the perfect crystal, but not any shared ones behind its element's energy."]}}